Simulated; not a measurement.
{"formula": "Tl2Ge3Cl8", "space_group": "C2/m", "property": "relaxed structure and formation energy", "method": {"name": "r²SCAN+rVV10", "program": "our DFT code"}, "notes": ["A learned potential took the relaxation's first steps, and DFT finished it. No distortion of lower symmetry was looked for, except any that an order of spins or orbitals brings, so the crystal may be unstable against one.", "The values with spin–orbit coupling rest on a further run, with no atom moved. All the others leave it out. In our tests on six compounds, our DFT code and VASP differed by 0.01 eV per atom on average in the coupling's effect on the formation energy.", "The hull is built from a list of measured and predicted phases of these elements, in the same method. Most of those were relaxed by a learned potential and then loosely by DFT, which in a few left the potential's cell as it was.", "Without spin–orbit coupling, which lowers free atoms of Tl, Pb, Bi and Po, the cohesive energy is too high.", "A label such as Ge1 counts that element's sites, in the structure's order.", "The formation energy is relative to hcp Tl, diamond Ge and Cl₂ molecules.", "Our list of phases has no other structure of this formula, so none was compared.", "Without spin–orbit coupling, the gap in r²SCAN+rVV10 of a halide of Tl or Pb is typically about 10% too narrow."], "values": {"formation_energy_eV_per_atom": -0.979, "energy_above_hull_meV_per_atom": 90, "cohesive_energy_eV_per_atom": 3.09, "band_gap_eV": 2.83, "gap_is_direct": false, "least_direct_gap_eV": 2.88, "density_g_per_cm3": 4.05, "volume_Å3_per_atom": 28.74, "magnetic_order": "none", "formation_energy_with_spin_orbit_eV_per_atom": -0.95, "band_gap_with_spin_orbit_eV": 2.76, "least_direct_gap_with_spin_orbit_eV": 2.82, "dimensions_of_bonding": 3, "is_polar": false, "nearest_neighbours_Å": {"Ge–Cl": 2.49, "Tl–Cl": 3.13}, "neighbours": {"Tl": "6 Cl at 3.13 to 3.20 Å [TlCl₆ trigonal prism]", "Ge1": "6 Cl (2 at 2.66 and 4 at 2.67 Å) [GeCl₆ octahedron]", "Ge2": "6 Cl (2 at 2.49, 2 at 2.65 and 2 at 2.98 Å)", "Cl1": "3 Ge (1 at 2.66 and 2 at 2.98 Å) and 1 Tl at 3.18 Å", "Cl2": "2 Ge at 2.49 Å (96° apart) and 1 Tl at 3.19 Å", "Cl3": "2 Ge at 2.65 and 2.67 Å (97° apart) and 2 Tl at 3.13 and 3.20 Å"}, "shortest_distances_of_other_pairs_Å": {"Ge–Ge": 3.69}, "lowest_mixture_of_other_formulas": [{"formula": "TlGeCl3", "space_group": "P2_1/m", "share_of_atoms": 0.769, "formation_energy_eV_per_atom": -1.101, "structure_is_from": "Alexandria"}, {"formula": "GeCl4", "space_group": "P2_1/c", "share_of_atoms": 0.192, "formation_energy_eV_per_atom": -1.155, "structure_is_from": "the Materials Project"}, {"formula": "Ge", "share_of_atoms": 0.038}], "energy_above_that_mixture_meV_per_atom": 90}, "structure": {"cell": {"a": 15.072, "b": 7.385, "c": 7.064, "beta": 108.13}, "sites": [["Tl", "4i", 0.2595, 0, 0.8103], ["Ge", "2a", 0, 0, 0], ["Ge", "4h", 0, 0.2501, 0.5], ["Cl", "4i", 0.1229, 0, 0.3646], ["Cl", "4i", 0.3982, 0, 0.5494], ["Cl", "8j", 0.0998, 0.2498, 0.8815]], "relaxed_in": "r²SCAN+rVV10", "before_relaxation": {"source": "a calculated one from the Alexandria database", "space_group": "C2/m", "cell": {"a": 15.529, "b": 7.996, "c": 6.973, "beta": 108.47}, "sites": [["Tl", "4i", 0.2658, 0, 0.8286], ["Ge", "2a", 0, 0, 0], ["Ge", "4h", 0, 0.2607, 0.5], ["Cl", "4i", 0.1047, 0, 0.3914], ["Cl", "4i", 0.3961, 0, 0.5469], ["Cl", "8j", 0.1017, 0.2334, 0.8925]]}}, "notes_on_the_results": {"notes": ["Through its 6 Cl, Tl shares edges with 2 Tl and 3 Ge, and corners with 7 Ge. Through its 6 Cl, Ge1 shares edges with 2 Tl and 4 Ge, and corners with 6 Tl. Through its 6 Cl, Ge2 shares edges with 2 Tl and 4 Ge, and corners with 4 Tl.", "No moments survive from a start with parallel spins.", "The band gap is indirect, from Γ to a point near k = (0.59, 0.49, −0.37). The least direct gap lies at Γ. Here k is in the reciprocal axes of the conventional cell."], "on_the_method": {"known_error": "On compounds with a large volume per atom in our tests, it missed measured formation enthalpies by 0.06 eV per atom and volumes by 1.7% on average. Its competing phases and elements may have used any of our builds. Put on one zero, their energies agreed within 0.13 meV per atom in nine of ten, but about one magnetic run in fifty ended in another state."}}, "run_times": {"relaxation_and_ground_state": ["The learned potential PET-MAD, first guess at the structure, which DFT may not use (13 atoms): 8 s on 4 vCPUs (AMD EPYC).", "Our DFT code, r²SCAN+rVV10 single point, 2 runs (13 atoms): 8 s (24 k-points) and 20 s (30 k-points, spin-polarised) on 4 vCPUs (Intel Xeon).", "Our DFT code, r²SCAN+rVV10 relaxation, 3 runs (13 atoms): from 5 s (30 k-points, 2 steps) to 15 s (30 k-points, 9 steps) on 16 vCPUs (Intel Xeon), summing to 29 s.", "Our DFT code, r²SCAN+rVV10 single point with band energies, 2 runs (13 atoms, 30 k-points): 6 s (bands at 25 k-points) and 9 s (bands at 63 k-points) on 16 vCPUs (Intel Xeon).", "Our DFT code, r²SCAN+rVV10 single point with band energies (13 atoms, 30 k-points, bands at 15 k-points): 11 s on 4 vCPUs (Intel Xeon).", "Our DFT code, r²SCAN+rVV10+SOC single point with band energies (13 atoms, 24 k-points, bands at 11 k-points): 13 s on 16 vCPUs (Intel Xeon).", "Together these used 18 vCPU-minutes."]}}